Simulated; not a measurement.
{"formula": "K2TlAlF6", "space_group": "R-3", "property": "spin–orbit splittings at the band edges", "method": {"name": "r²SCAN with spin–orbit coupling", "program": "dft", "known_error": "In our tests on 11 semiconductors with no atom heavier than tellurium, r²SCAN's split-off energies were typically 5% under the measured ones (in Carrier and Wei, arXiv:cond-mat/0403409), while its gaps are usually too narrow, and its spin splittings have had only one test against measurement (Sakano et al., arXiv:1205.3005)."}, "notes": ["The bands, and so the gap, were made self-consistent with spin–orbit coupling, with no atom moved.", "The crystal has an inversion, which with time reversal keeps every level twofold, so no band's spins are split.", "Coordinates of k are in the reciprocal axes of the conventional cell.", "The remaining notes are on the crystal's structure and ground state.", "Without spin–orbit coupling, the gap in r²SCAN of a halide of Tl or Pb is typically about 10% too narrow.", "With spin–orbit coupling a gap in r²SCAN is usually too narrow, so it needn't be nearer the real one than the gap without."], "values": {"r²SCAN_gap_without_the_coupling_eV": 5.53, "r²SCAN_gap_with_the_coupling_eV": 5.23, "valence_top_at": "near k = (0.73, −0.48, 0.52)", "conduction_bottom_at": "zone-boundary point k = (0, 0, 1.5)", "valence_spin_splitting_meV": 0, "valence_spin_splitting_coefficient_α_eV_Å": 0, "conduction_spin_splitting_meV": 0, "conduction_spin_splitting_coefficient_α_eV_Å": 0}, "structure": {"cell": {"a": 6.302, "c": 14.362}, "sites": [["K", "6c", 0, 0, 0.2615], ["Tl", "3a", 0, 0, 0], ["Al", "3b", 0, 0, 0.5], ["F", "18f", 0.0345, 0.2508, 0.5733]], "relaxed_in": "r²SCAN", "starting_structure": "a calculated one from the Alexandria database"}, "ground_state": {"method": "r²SCAN", "program": "dft", "energy_above_hull_meV_per_atom": 29, "magnetic_order": "none"}, "notes_on_the_results": {"notes": ["Without the coupling, the conduction edge at the zone-boundary point k = (0, 0, 1.5) has three levels within 1.52 eV. With it, the second pair of levels there lies 1.47 eV higher than the first, and the third 2.12 eV higher. The closest fit to one threefold level has a split-off energy of 1.14 eV. That doesn't count as a value, since levels so far apart may be unrelated, and fit by chance.", "Without the coupling, the valence edge isn't a threefold level that lies clear of the other bands, so it gets no split-off energy."]}, "run_times": {"this_property": ["r²SCAN+SOC single point with band energies (10 atoms, 4×4×4 k-mesh, with a search for the band edges over many further k-points): 7 s on 16 vCPUs (Intel Xeon)."]}}